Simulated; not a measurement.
{"formula": "ThAs8O18", "space_group": "C2/c", "property": "effective masses", "method": {"name": "r²SCAN without spin–orbit coupling or phonons, as the bare bands' conductivity masses, averaged over each edge's carriers at 300 K", "program": "The DFT code and BoltzTraP2 26.3.1"}, "notes": ["A carrier's mass is the harmonic mean over directions.", "The distance to the next band is the least at one k-point, among the states within 0.1 eV of the edge.", "A density-of-states mass gives the effective density of states at 300 K, and can lie under the conductivity mass where a band isn't parabolic.", "In reality an actinide's 5f bands are much changed by spin–orbit coupling and by correlation, which are left out, so the figures for any edge that is made of them are only a rough guide.", "Coordinates of k are in the reciprocal axes of the conventional cell.", "The remaining notes are on the crystal's structure and ground state.", "The gap in r²SCAN is typically 20 to 30% too narrow, by our tests."], "caution": "Some of these results are doubtful; see the notes after them.", "structure": {"cell": {"a": 18.35, "b": 5.23, "c": 17.497, "beta": 99.5}, "sites": [["Th", "4e", 0, 0.2175, 0.25], ["As", "8f", 0.001, 0.276, 0.5929], ["As", "8f", 0.1227, 0.3198, 0.4832], ["As", "8f", 0.1503, 0.2859, 0.7765], ["As", "8f", 0.1899, 0.3592, 0.1388], ["O", "8f", 0.033, 0.0302, 0.8648], ["O", "8f", 0.041, 0.4872, 0.1483], ["O", "8f", 0.0643, 0.1506, 0.5404], ["O", "8f", 0.07, 0.3838, 0.9774], ["O", "8f", 0.0992, 0.486, 0.3074], ["O", "8f", 0.1056, 0.0351, 0.7342], ["O", "8f", 0.1914, 0.4252, 0.5599], ["O", "8f", 0.2084, 0.4016, 0.716], ["O", "8f", 0.2117, 0.1964, 0.8575]], "relaxed_in": "r²SCAN", "starting_structure": "a measured one from the Crystallography Open Database"}, "values": {"electron_mass_mₑ": 7.5, "electron_masses_by_direction_mₑ": {"along b": 3.8, "at 14° from [10−1]": 13, "at 12° from [101]": 17}, "electron_density_of_states_mass_mₑ": 6.3, "effective_density_of_conduction_states_at_300_K_per_cm3": 4e+20, "conduction_bottom_at": "zone-boundary point k = (0.5, 0.5, 0)", "distance_to_the_next_conduction_band_eV": 0.0, "hole_mass_mₑ": 3.1, "hole_masses_by_direction_mₑ": {"at 15° from c": 2.3, "along b": 3.3, "at 15° from the normal to the bc plane": 4.3}, "hole_density_of_states_mass_mₑ": 2.7, "effective_density_of_valence_states_at_300_K_per_cm3": 1.1e+20, "valence_top_at": "Γ", "distance_to_the_next_valence_band_eV": 0.0}, "ground_state": {"method": "r²SCAN", "program": "dft", "energy_above_hull_meV_per_atom": 0, "magnetic_order": "none"}, "notes_on_the_results": {"on_the_method": {"known_error": "We have no test on bands as narrow as its electrons' and holes', whose masses depend strongly on the functional, and whose real carriers often hop as small polarons."}}, "run_times": {"this_property": ["r²SCAN single point with band energies, 6 runs (54 atoms, 15 k-points): from 26 s (bands at 28 k-points) to 3.0 min (bands at 320 k-points) on 16 vCPUs, summing to 11 min.", "BoltzTraP2, band interpolation and Boltzmann transport (54 atoms, 10 bands, 463 irreducible k-points): 10 s on 4 vCPUs (Intel Xeon).", "Together these used 3.0 vCPU-hours."]}}